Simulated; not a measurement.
{"formula": "SrCa3Pt", "space_group": "Cm", "property": "orbital make-up of the electronic states", "method": {"name": "r²SCAN, with Löwdin's projections of the states", "program": "our DFT code", "known_error": "In our tests on 61 crystals, our DFT code and VASP agreed within 0.05 eV on a centre and 1 point on a share nine times in ten, but another choice of orbitals often changes a share by 10 to 60% of itself, and typically moves a centre by 0.1 eV, or by 0.3 for an early metal's d and 0.7 for a metal's p."}, "notes": ["Our DFT code projects the states on free atoms' orbitals, made orthogonal by Löwdin's method, and our own script averages over energy, so counts and shares are approximate.", "A shell's centre is the mean energy of the middle 80% of its filled states, over all its element's atoms, and its marks are the means around their 10% and 90% points. Its count includes its share of the bonds, so a formally empty shell has one too.", "Energies are from the Fermi level, and states are counted down to −12 eV. A shell may have gaps between its marks, so its centre is a mean and needn't be a level. Weight in a distant band can pull a mark far out, and the centre too.", "Densities of states are of both spins, and are converged to about 5%, except beside narrow peaks and in dips. Those at the Fermi level are averaged over about 0.1 eV, so beside a steep edge they take in its tail.", "The rest of the states lies in shells that aren't named, such as most elements' outer s, or in no orbital, as between the atoms. Most metals' empty p shells aren't projected on, so their neighbours' counts and shares take in part of that weight.", "The empty d shells of Sr and Ca are projected on for the shares, and not for the counts.", "The d shells of Sr and Ca are wide enough to take in part of the neighbours' states, so their weight at the Fermi level can be too high.", "These states are calculated without spin–orbit coupling, which would split Pt 5d."], "values": {"filled_shells": {"Pt 5d": {"electrons_per_atom": 9.5, "centre_eV": -3.07, "lower_mark_eV": -3.3, "upper_mark_eV": -2.8}}, "states_at_the_fermi_level_per_eV_per_atom": 0.54, "mean_states_per_eV_per_atom_in_ranges_from_the_fermi_level": {"−1.5 to 0 eV": 0.54, "−0.3 to 0 eV": 0.54, "0 to 0.3 eV": 0.78, "0 to 1.5 eV": 1.12}, "shares_at_the_fermi_level_percent": {"Ca 3d": 40, "Sr 4d": 21, "Pt 5d": 3, "the rest": 36}, "states_at_the_fermi_level_per_eV_per_atom_of_its_element": {"Sr 4d": 0.57, "Ca 3d": 0.36, "Pt 5d": 0.072}}, "structure": {"cell": {"a": 13.315, "b": 4.153, "c": 14.035, "beta": 114.95}, "sites": [["Sr", "2a", 0, 0, 0], ["Sr", "2a", 0.0236, 0, 0.3887], ["Ca", "2a", 0.2072, 0, 0.8627], ["Ca", "2a", 0.3287, 0, 0.1316], ["Ca", "2a", 0.359, 0, 0.4993], ["Ca", "2a", 0.4742, 0, 0.7629], ["Ca", "2a", 0.6768, 0, 0.2397], ["Ca", "2a", 0.6822, 0, 0.6364], ["Pt", "2a", 0.0241, 0, 0.6325], ["Pt", "2a", 0.6708, 0, 0.0024]], "relaxed_in": "r²SCAN", "starting_structure": "a calculated one from the Alexandria database"}, "ground_state": {"method": "r²SCAN", "program": "our DFT code", "energy_above_hull_meV_per_atom": 41, "magnetic_order": "none"}, "notes_on_the_results": {"notes": ["Within 1.5 eV of the Fermi level the density of states, per eV and atom and averaged over about 0.1 eV, is highest (1.32) at +0.70 eV. Within 1.5 eV of the Fermi level it is lowest (0.43) at −0.85 eV.", "The remaining notes are on the crystal's structure and ground state.", "Another structure of this formula, one from OQMD in space group Cmmm, lies 8 meV per atom below the crystal."]}, "run_times": {"this_property": ["Our DFT code, r²SCAN single point with density of states, 2 runs (10 atoms, 9×9×9 k-mesh, 17×17×17 k-mesh for the density of states): 4.8 to 5.5 min each on 16 vCPUs (AMD EPYC).", "Of these, the runs added for the analysis of the shells (methods run: r²SCAN) used 77 vCPU-minutes.", "Of these, the runs added for the analysis of the Fermi level (methods run: r²SCAN) used 88 vCPU-minutes.", "A calculation may also rest on runs that weren't added for it."]}}